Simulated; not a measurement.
{"formula": "Fr2NaAmCl6", "space_group": "Fm-3m", "property": "orbital make-up of the electronic states", "method": {"name": "r²SCAN+rVV10, with Löwdin's projections of the states", "program": "our DFT code", "known_error": "In our tests on 61 crystals, our DFT code and VASP agreed within 0.05 eV on a centre and 1 point on a share nine times in ten, but another choice of orbitals often changes a share by 10 to 60% of itself, and typically moves a centre by 0.1 eV, or by 0.3 for an early metal's d and 0.7 for a metal's p."}, "notes": ["Our DFT code projects the states on free atoms' orbitals, made orthogonal by Löwdin's method, and our own script averages over energy, so counts and shares are approximate.", "A shell's centre is the mean energy of the middle 80% of its filled states, over all its element's atoms, and its marks are the means around their 10% and 90% points. Its count includes its share of the bonds, so a formally empty shell has one too.", "Energies are from the valence-band top, and states are counted down to −12 eV, or −17 for Am 6d and Cl 3p. A shell may have gaps between its marks, so its centre is a mean and needn't be a level. Weight in a distant band can pull a mark far out, and the centre too.", "In reality the 5f states of Am are much changed by spin–orbit coupling and by correlation, which are left out, so their figures are only a rough guide.", "The shares of the highest filled and the lowest empty state are means over any states that are degenerate with them. Those within 0.3 eV can differ, since a flatter band nearby can outweigh that state.", "The rest of the states lies in shells that aren't named, such as most elements' outer s, or in no orbital, as between the atoms. Most metals' empty p shells aren't projected on, so their neighbours' counts and shares take in part of that weight.", "The d shell of Am is wide enough to take in part of the neighbours' states, so its weight in the filled states can be too high.", "The remaining notes are on the crystal's structure and ground state.", "Nearly all the compounds of Am and Fr from which the hull is built are copies of like elements' compounds, so a missing competing phase is likelier than usual.", "A partly filled 5f shell has several states in r²SCAN, and a calculation can end in one that is up to 0.1 eV per atom above the lowest, with another gap and another ranking of the magnetic orders. In our tests against measurement, r²SCAN bound trivalent americium too weakly, by about 0.8 eV for each Am atom, and tetravalent by 0.4. So it can make americium divalent where it really isn't.", "The ground state's moments on americium are the spins alone, without the orbital moments that spin–orbit coupling brings. In trivalent americium, the usual kind, the orbital moment cancels the spin, so americium may really have no moment.", "r²SCAN puts the filled 5f levels of americium too high and the empty ones too low, so the real gap may be much wider than r²SCAN's, as it was by 1.5 to 2 eV in our tests of three dioxides.", "With spin–orbit coupling a gap in r²SCAN+rVV10 is usually too narrow, so it needn't be nearer the real one than the gap without.", "r²SCAN+rVV10 can choose the wrong magnetic order, or give one to a crystal that really has none."], "caution": "The crystal's structure or ground state is in some doubt; see the notes after the results.", "structure": {"cell": {"a": 10.816}, "sites": [["Fr", "8c", 0.25, 0.25, 0.25], ["Na", "4a", 0, 0, 0], ["Am", "4b", 0.5, 0.5, 0.5], ["Cl", "24e", 0.2511, 0, 0]], "relaxed_in": "r²SCAN+rVV10", "starting_structure": "a guess, made by putting other elements into another crystal's structure, with its cell estimated from like compounds, by learned potentials and a fit to DFT's volumes"}, "values": {"filled_shells": {"Am 6d": {"electrons_per_atom": 1.9, "centre_eV": null, "lower_mark_eV": null, "upper_mark_eV": -2.6}, "Am 5f": {"electrons_per_atom": 6.3, "centre_eV": -0.64, "lower_mark_eV": -2.3, "upper_mark_eV": -0.1}, "Cl 3p": {"electrons_per_atom": 5.5, "centre_eV": -2.54, "lower_mark_eV": -3.5, "upper_mark_eV": -1.8}}, "shares_within_0.3_eV_of_the_valence_band_top_percent": {"Am 5f": 83, "Cl 3p": 16, "the rest": 1}, "shares_within_0.3_eV_of_the_conduction_band_bottom_percent": {"Am 5f": 87, "Cl 3p": 12, "the rest": 2}, "shares_of_the_highest_filled_state_percent": {"Am 5f": 78, "Cl 3p": 21, "the rest": 1}, "shares_of_the_lowest_empty_state_percent": {"Am 5f": 91, "Cl 3p": 7, "the rest": 2}, "other_spins_edge_below_the_valence_band_top_eV": 1.64, "other_spins_edge_above_the_conduction_band_bottom_eV": 2.57, "top_and_bottom_have_opposite_spins": false}, "ground_state": {"method": "r²SCAN+rVV10", "program": "our DFT code", "energy_above_hull_meV_per_atom": 0, "magnetic_order": "ferromagnetic", "kind_of_order_is_decided_in_this_method": false}, "notes_on_the_results": {"notes": ["Part of Am 6d lies far down, among the s bands, which pull its lower mark down to −14.8 eV, and can pull its centre too, which comes out at −5.83 eV, so neither is given as a value.", "The remaining notes are on the crystal's structure and ground state.", "The magnetic order is undecided, since the lowest states are too close to rank with confidence. The spins lie 7.6 Å or more apart and hardly couple, so they would be paramagnetic at all but the lowest temperatures.", "A distortion to a lower symmetry strains the crystal by up to 0.8% and shifts atoms by up to 0.02 Å, which is averaged out in the structure that is given."]}, "run_times": {"this_property": ["Our DFT code, r²SCAN+rVV10 single point with density of states (10 atoms, 5×5×5 k-mesh, 9×9×9 k-mesh for the density of states, spin-polarised): 52 s on 16 vCPUs (Intel Xeon)."]}}